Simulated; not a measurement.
{"formula": "LaTiTaO6", "space_group": "Pna2_1", "property": "refractive index and optical absorption", "method": {"name": "r²SCAN by independent particles, moved to HSE06's gap, without excitons, local fields, phonons or spin–orbit coupling", "program": "dft", "known_error": "In our tests on 54 crystals with direct gaps over 1.2 eV, it missed the refractive index measured below the gap by 3% on average, while Abbe numbers were about a quarter too high, and absorption near the edge was often only half the measured."}, "notes": ["r²SCAN misplaces the f levels of La, so the transitions from or to them are unreliable.", "The onsets share the error of HSE06's gap. In our tests on 35 oxides of early transition metals to which it gave over 4 eV, HSE06's gap was always wider than the measured one, mostly an edge of absorption, by 1.0 eV on average.", "Coordinates of k are in the reciprocal axes of the conventional cell.", "The remaining notes are on the crystal's structure and ground state.", "In a wide-gap oxide of Ti, V, Nb, Ta, Mo or W, the gap in r²SCAN is typically 0 to 15% below the measured edge of absorption, by our tests."], "values": {"refractive_index_at_long_wavelengths": 2.18, "electronic_permittivity": 4.75, "refractive_index_at_589_nm": 2.24, "refractive_index_at_589_nm_by_polarisation": {"along a": 2.21, "along b": 2.21, "along c": 2.31}, "birefringence_at_long_wavelengths": 0.087, "birefringence_at_589_nm": 0.104, "abbe_number": 26, "onset_of_direct_absorption_at_1_per_μm_eV": 4.7, "onset_above_band_gap_eV": 0.12, "onset_of_direct_absorption_at_10_per_μm_eV": 4.83, "direct_absorption_at_589_nm_per_μm": 0, "efficiency_of_an_ideal_solar_cell_0.5_μm_thick_by_direct_absorption_percent": 0.0}, "structure": {"cell": {"a": 10.974, "b": 5.46, "c": 7.556}, "sites": [["La", "4a", 0.0412, 0.0425, 0], ["Ti", "4a", 0.1424, 0.535, 0.256], ["Ta", "4a", 0.1456, 0.5374, 0.7448], ["O", "4a", 0.025, 0.2751, 0.2842], ["O", "4a", 0.0279, 0.2705, 0.7136], ["O", "4a", 0.1248, 0.6475, 0.4974], ["O", "4a", 0.1439, 0.4601, 0.0003], ["O", "4a", 0.2087, 0.8663, 0.1955], ["O", "4a", 0.2133, 0.8694, 0.8024]], "relaxed_in": "r²SCAN", "starting_structure": "a calculated one from the Materials Project"}, "ground_state": {"method": "r²SCAN", "program": "dft", "energy_above_hull_meV_per_atom": 0, "magnetic_order": "none"}, "notes_on_the_results": {"notes": ["Every transition is moved up by 1.13 eV, which makes the least direct gap 4.60 eV, as in HSE06. That is also its band gap, to within 0.02 eV.", "The transition across r²SCAN's least direct gap, at a point near k = (0, 0.13, 0), is forbidden or nearly so: its Kane energy 2|p|²/m is under 0.01 eV. The first transition at that point whose mean Kane energy is 1 eV or more lies 0.70 eV higher.", "Some polarisation reaches 1 per μm at 4.68 eV, and at 4.82 eV all of them do, a spread of 0.15 eV. By axis, it is first reached at 4.81 eV along a, 4.82 eV along b and 4.68 eV along c.", "Up to 12 eV, the mean ε₂, smoothed by 0.1 eV, has peaks of 5.9 at 5.5 eV, 6.6 at 6.9 eV and 4.6 at 10.9 eV."]}, "run_times": {"this_property": ["HSE06 single point with band energies (36 atoms, 18 k-points, bands at 9 k-points): 69 s on 16 vCPUs (AMD EPYC).", "r²SCAN single point with independent-particle optics (36 atoms, 36 k-points, 18-point k-mesh for the optics, 333 bands, k·p interpolation between the k-points): 4.5 min on 4 vCPUs (AMD EPYC).", "r²SCAN single point with independent-particle optics (36 atoms, 36 k-points, 1 k-point for the optics, 143 empty bands): 2.0 min on 4 vCPUs (AMD EPYC).", "Together these used 44 vCPU-minutes."]}}